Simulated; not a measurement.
{"formula": "Y2CoAl3", "space_group": "R-3m", "property": "relaxed structure and formation energy", "method": {"name": "r²SCAN", "program": "dft", "known_error": "On magnetic metals in our tests, it missed measured formation enthalpies by 0.08 eV per atom and volumes by 2% on average. Its competing phases and elements may have used any of our builds. Put on one zero, their energies agreed within 0.13 meV per atom in nine of ten, but about one magnetic run in fifty ended in another state."}, "notes": ["A learned potential took the relaxation's first steps, and DFT finished it. No distortion of lower symmetry was looked for, except any that an order of spins or orbitals brings, so the crystal may be unstable against one.", "The hull is built from a list of measured and predicted phases of these elements, in the same method. Most of those were relaxed by a learned potential and then loosely by DFT, which in a few left the potential's cell as it was.", "In our tests the cohesive energies of 22 transition metals missed by 0.4 eV per atom on average, and a compound carries its elements' errors in proportion.", "The states at the Fermi level are averaged over about 0.1 eV.", "The formation energy is relative to hcp Y (ferromagnetic in r²SCAN, unlike the real metal; the moments lower that metal by about 40 meV per Y atom), ferromagnetic fcc Co (lower in r²SCAN than its usual form) and fcc Al.", "r²SCAN puts the magnetic metals Cr, Fe and Co too low in energy beside many of their compounds, so one that has been made can seem unstable, most of all where that element is among its competing phases. In our tests, the formation energies of CoSb, Co₂P, Zr₂Co, HfCo₂, FeGe, FeSi and Cr₃Si lay about 0.1 to 0.2 eV per atom above measured ones, but those of Pt's alloys with Cr or Fe (CrPt₃, FePt, FePt₃ and Fe₃Pt) lay about as far below.", "r²SCAN can give a metal moments that are too large, or that the real one lacks, and can choose the wrong order."], "values": {"formation_energy_eV_per_atom": -0.466, "energy_above_hull_meV_per_atom": 32, "cohesive_energy_eV_per_atom": 4.42, "band_gap_eV": 0.0, "states_at_fermi_level_per_eV_per_atom": 0.53, "unenhanced_sommerfeld_coefficient_mJ_per_K2_per_mol_of_atoms": 1.25, "density_g_per_cm3": 4.63, "volume_Å3_per_atom": 19.0, "magnetic_order": "antiferromagnetic", "kind_of_order_is_decided_in_this_method": true, "net_moment_μB_per_formula_unit": 0.0, "dimensions_of_bonding": 3, "is_polar": false, "nearest_neighbours_Å": {"Co–Al": 2.7, "Y–Al": 3.16}, "neighbours": {"Y": "9 Al (3 at 3.16 and 6 at 3.20 Å), 3 Co at 3.21 Å and 4 Y (1 at 3.30 and 3 at 3.34 Å)", "Co": "6 Al at 2.70 Å and 6 Y at 3.21 Å [icosahedron]", "Al": "2 Co at 2.70 Å, 4 Al at 2.74 Å and 6 Y (2 at 3.16 and 4 at 3.20 Å) [icosahedron]"}, "lowest_mixture_of_other_formulas": [{"formula": "YAl", "space_group": "Pbcm", "share_of_atoms": 0.667, "formation_energy_eV_per_atom": -0.479, "structure_is_by_analogy": true}, {"formula": "CoAl", "space_group": "Pm-3m", "share_of_atoms": 0.333, "formation_energy_eV_per_atom": -0.537, "structure_is_from": "the Materials Project"}], "energy_above_that_mixture_meV_per_atom": 32}, "structure": {"cell": {"a": 5.476, "c": 13.165}, "sites": [["Y", "6c", 0, 0, 0.3747], ["Co", "3a", 0, 0, 0], ["Al", "9d", 0.5, 0, 0.5]], "relaxed_in": "r²SCAN", "before_relaxation": {"source": "a calculated one from the Alexandria database", "space_group": "R-3m", "cell": {"a": 5.477, "c": 13.049}, "sites": [["Y", "6c", 0, 0, 0.3737], ["Co", "3a", 0, 0, 0], ["Al", "9d", 0.5, 0, 0.5]]}}, "notes_on_the_results": {"notes": ["Another structure of this formula, one built by analogy with a form of Er₂CoAl₃, in space group P6_3/mmc, lies 19 meV per atom below the crystal. That structure has a formation energy of −0.486 eV per atom and 18.8 Å³ per atom, and is listed with 12 atoms in its primitive cell. On its own mesh of k-points, that structure's gap is zero in r²SCAN."]}, "run_times": {"relaxation_and_ground_state": ["The learned potential PET-OMat, first guess at the structure, which DFT may not use (6 atoms): 11 s on 4 vCPUs (AMD EPYC).", "r²SCAN single point, 8 runs: from 12 s (6 atoms, 432 k-points, light settings) to 36 s (6 atoms, 1,024 k-points, spin-polarised) on 4 vCPUs (Intel Xeon), summing to 2.8 min.", "r²SCAN single point, 6 runs (spin-polarised): from 14 s (12 atoms, 512 k-points) to 44 s (24 atoms, 128 k-points, light settings) on 16 vCPUs, summing to 2.4 min.", "r²SCAN relaxation, 2 runs (spin-polarised): 11 s (6 atoms, 7×7×7 k-mesh, 6 steps) and 12 s (12 atoms, 192 k-points, 5 steps) on 16 vCPUs.", "r²SCAN single point with band energies (12 atoms, 512 k-points, bands at 242 k-points, spin-polarised): 82 s on 16 vCPUs (Intel Xeon).", "Together these used 79 vCPU-minutes."]}}